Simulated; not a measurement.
{"formula": "ZrPd6Zn", "space_group": "P4/mmm", "property": "optical response and colour of a metal", "method": {"name": "r²SCAN", "program": "dft", "known_error": "In our tests on 21 metals, its reflectance near 633 nm missed the measured one by 4 percentage points in the median, but by 19 to 28 in copper, TiN and AuAl₂, and in an earlier test by 38 in VN."}, "notes": ["The spectrum is that of independent particles, without local fields or spin–orbit coupling. The free electrons' damping isn't calculated, but taken as 0.1 eV. The transitions between bands are smeared by 0.1 eV, and their lifetimes, which would smooth peaks and dips, are left out.", "A reflectance is a flat surface's at normal incidence, and the colour is that of its mirror reflection in daylight. They and ε are means over polarisations. The film is free-standing and has that mean ε, and the sunlight is AM1.5G. The sphere is far smaller than the wavelength, and a value for a range is a mean over photon energy. The dip is the lowest clear local minimum from 390 to 750 nm, and its place is only rough.", "The lowest plasmon is taken as the first energy at which ε₁ rises through zero with an ε₂ under 2, or under 5 if that zero is sharp. The strongest peak of energy loss can lie far higher. Over 8 eV ε₁ often grazes zero, so the plasmon can be many eV wide, and another zero could have counted. Its energy hasn't been tested against measurement."], "values": {"unscreened_plasma_energy_of_free_electrons_eV": 4.01, "least_unscreened_plasma_energy_over_polarisations_eV": 3.87, "polarisation_of_plasmon_and_onset": "none, as they are those of the mean ε", "lowest_plasmon_eV": 9.75, "interband_onset_eV": null, "reflectance_percent": {"450 nm": 56, "550 nm": 62, "633 nm": 59, "650 nm": 58}, "permittivity_at_633_nm": {"ε1": 8.8, "ε2": 34}, "dip_in_reflectance": {"wavelength_nm": 460, "reflectance_percent": 56}, "interband_ε2": {"0.5 eV": 26, "0.75 eV": 22, "1 eV": 29, "1.25 eV": 27, "1.5 eV": 24, "2 eV": 34, "3 eV": 21, "5 eV": 6.5}, "colour_CIELAB": {"L*": 82, "a*": -1, "b*": 3, "C*": 3}, "sunlight_absorbed_by_an_opaque_piece_percent": 42, "daylight_through_a_10_nm_film_percent": 14, "width_of_hyperbolic_range_eV": 0.0, "absorption_of_a_small_sphere_in_water_um2_per_um3": {"400 to 700 nm": 10, "700 to 1350 nm": 3.9}, "mean_interband_ε2_from_800_to_2500_nm": 26}, "structure": {"cell": {"a": 5.623, "c": 3.876}, "sites": [["Zr", "1a", 0, 0, 0], ["Pd", "2f", 0, 0.5, 0], ["Pd", "4k", 0.254, 0.254, 0.5], ["Zn", "1c", 0.5, 0.5, 0]], "relaxed_in": "r²SCAN", "starting_structure": "a calculated one from the Alexandria database"}, "ground_state": {"method": "r²SCAN", "program": "dft", "energy_above_hull_meV_per_atom": 10, "magnetic_order": "none"}, "notes_on_the_results": {"notes": ["The free electrons' plasma energy is 4.01 eV (3.9 across c and 4.3 along c). The mean ε₁ first rises through zero at 0.71 eV, but with an ε₂ of 26 that is too damped to count as a plasmon. The lowest zero that is sharp, or has little loss, is the plasmon at 9.75 eV.", "Up to 8 eV, the mean ε₂ of the transitions between bands has local peaks of 29 at 1.0 eV and 35 at 2.0 eV. It is already over 1 at 0.3 eV, the lowest energy that is looked at, so no onset is given. A clear window, in which it stays under 1 just above the plasmon, is looked for only where the plasmon lies under 5 eV.", "At 633 nm, depending on the polarisation, it reflects 60% across c and 56% along c, a contrast of 5 points by the unrounded values.", "The absorption of a small sphere of it in water has no strong, clear peak between 0.5 and 5 eV, but rises to 83 μm² per μm³ by 5 eV. The sphere's plasmon needs ε₁ near −3.5 and a small ε₂.", "From 2.52 eV to 3.09 eV, ε₁ is negative for one polarisation and positive for another, and that is the widest of several such stretches. But to count as hyperbolic it has to be larger in size than ε₂ in both, and no such range is 0.05 eV wide. Within that stretch it comes nearest at 2.84 eV, where ε is −5.1 + 23i across c and 2.8 + 19i along c."]}, "run_times": {"this_property": ["r²SCAN single point with independent-particle optics (8 atoms, 504 k-points, 73 empty bands, k·p interpolation between the k-points): 26 min on 4 vCPUs (AMD EPYC)."]}}